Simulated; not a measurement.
{"formula": "CaPdPtAl5", "space_group": "Imm2", "property": "electric field gradients and quadrupole couplings", "method": {"name": "r²SCAN", "program": "our DFT code", "known_error": "These runs use's own PAW data, which differ from the ground state's."}, "notes": ["The gradients are for atoms at rest. Vzz is the tensor's principal value of largest size. A coupling is the size of eQVzz/h, for the isotope's tabulated quadrupole moment Q (Stone, IAEA, INDC(NDS)-0833, 2021). A site's number counts its element's sites in the structure's order.", "Spin–orbit coupling is left out, which can move the gradients at and beside Pt. In our tests it moved some heavy elements' by next to nothing, and Bi's in Bi₂Se₃ by over half.", "At Ca, Pd, Al1, Al2 and Al3, a coarser mesh of k-points may change the gradient by up to a quarter, or by 0.04 × 10²¹ V/m² where it is small.", "We haven't compared a gradient at Pt with measurement, so the known error doesn't cover it."], "caution": "Some of these results are doubtful; see the notes after them.", "values": {"sites": {"Ca": {"Vzz_1e21_V_per_m2": 3.43, "asymmetry": 0.24, "isotope": "43Ca", "quadrupole_coupling_size_MHz": 3.39, "highest_NQR_line_MHz": 0.722}, "Pd": {"Vzz_1e21_V_per_m2": -1.51, "asymmetry": 0.88, "isotope": "105Pd", "quadrupole_coupling_size_MHz": 24.0, "highest_NQR_line_MHz": 6.49}, "Pt": {"Vzz_1e21_V_per_m2": 5.25, "asymmetry": 0.63, "Vzz_axis": "along a"}, "Al1": {"Vzz_1e21_V_per_m2": -4.73, "asymmetry": 0.28, "isotope": "27Al", "quadrupole_coupling_size_MHz": 16.8, "highest_NQR_line_MHz": 4.95}, "Al2": {"Vzz_1e21_V_per_m2": -1.61, "asymmetry": 0.87, "isotope": "27Al", "quadrupole_coupling_size_MHz": 5.72, "highest_NQR_line_MHz": 1.55}, "Al3": {"Vzz_1e21_V_per_m2": -1.87, "asymmetry": 0.52, "isotope": "27Al", "quadrupole_coupling_size_MHz": 6.64, "highest_NQR_line_MHz": 1.9}}}, "structure": {"cell": {"a": 4.014, "b": 7.376, "c": 9.839}, "sites": [["Ca", "2a", 0, 0, 0], ["Pd", "2b", 0, 0.5, 0.243], ["Pt", "2b", 0, 0.5, 0.7539], ["Al", "2b", 0, 0.5, -0.0006], ["Al", "4d", 0, 0.1885, 0.3444], ["Al", "4d", 0, 0.1897, 0.6493]], "relaxed_in": "r²SCAN", "starting_structure": "a calculated one from the Open Quantum Materials Database"}, "ground_state": {"method": "r²SCAN", "program": "our DFT code", "energy_above_hull_meV_per_atom": 60, "magnetic_order": "none"}, "notes_on_the_results": {"notes": ["By Löwdin's projections in our DFT code, Pt's d orbitals hold 9.05 electrons, and dxy + dx²−y² − (dxz + dyz)/2 − dz² is −0.02, with z along the axis of Vzz. These counts move charge from anions to cations, so they compare only between sites with like neighbours, and to about 0.03 electron. A positive imbalance makes Vzz more positive, but uneven p orbitals, which aren't counted, often outweigh it.", "The gradient at Pd and Pt is what is left of large parts that cancel. In our repeats of gradients over 0.3 × 10²¹ V/m² that passed our other checks, our DFT code's and VASP's sizes differed by over a quarter at 3 of 36 sites of Pd.", "Where the asymmetry is near 1, Vzz's sign and axis say little."]}, "run_times": {"this_property": ["Our DFT code, r²SCAN single point with electric field gradients (8 atoms, 2,880 k-points): 86 s on 4 vCPUs (Intel Xeon).", "Our DFT code, r²SCAN single point with electric field gradients on a coarser k-mesh as a check (8 atoms, 1,536 k-points): 1.7 min on 4 vCPUs (Intel Xeon).", "Our DFT code, r²SCAN single point (8 atoms, 576 k-points): 27 s on 4 vCPUs (AMD EPYC).", "Together these used 14 vCPU-minutes."]}}